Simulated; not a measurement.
{"formula": "ZnCo2O4", "space_group": "Fd-3m", "property": "the electronic and static permittivities, Born charges and optical vibrations at Γ", "method": {"name": "the dielectric response, starting from the crystal as relaxed in PBE+D3", "program": "our DFT code", "run_in": "PBE+D3", "as_run": ["Our DFT code calculated the response to a field and the vibrations at Γ by perturbation theory in PBE+D3, for the relaxed crystal."], "by_quantity": ["birefringence: PBE+D3, of the electrons alone, at long wavelengths; in size", "refractive index: PBE+D3, of the electrons alone, at long wavelengths"], "in_general": "Perturbation theory gives the electronic permittivity and, except in most magnets, the Born charges. Where it can't take the ground state's functional, another stands in. Harmonic vibrations give the ions' part. Against measurements, r²SCAN's electronic permittivity was typically 5% off (HSE06's 2%), at worst 31% high or 66% low, and the top frequency 3%. Across 120 crystals, r²SCAN's static permittivity was typically 4% off below 20, and 21% above. Our DFT code gives the electrons' response and force constants. A repeat uses VASP. Our own scripts take slopes where runs give only forces or Berry phases, impose symmetry and sum rules, find the modes, and apply Gonze and Lee's formulas.", "caveats": ["In our tests r²SCAN's ε∞ was 7% above measurement in GaAs, but 29% in Cu₂O, whose band edge has d states."]}, "notes": ["Our DFT code calculated the response to a field and the vibrations at Γ by perturbation theory in PBE+D3, for the relaxed crystal."], "caution": "Some of these results are doubtful; see the notes after them.", "values": {"electronic_permittivity": 9.95, "static_permittivity": 12.9, "refractive_index": 3.155, "birefringence": 0, "lowest_optical_vibration_at_Γ_in_cm⁻¹": 175, "highest_vibration_at_Γ_without_the_longitudinal_shift_in_cm⁻¹": 689, "highest_vibration_at_Γ_with_the_longitudinal_shift_in_cm⁻¹": 689}, "structure": {"origin_choice": 2, "cell": {"a": 8.105}, "sites": [["Zn", "8a", 0.125, 0.125, 0.125], ["Co", "16d", 0.5, 0.5, 0.5], ["O", "32e", 0.2645, 0.2645, 0.2645]], "relaxed_in": "PBE+D3", "starting_structure": "a calculated one from the Materials Project"}, "notes_on_the_results": {"notes": ["Electronic permittivity ε∞, with the ions held: 9.95. Well below the gap and above the vibrations, the mean gives a refractive index of 3.155. In PBE+D3, whose gaps are usually too narrow, the least direct gap is only 0.79 eV, so the index and the figures that follow from it may be too large. In our tests r²SCAN's ε∞ was 7% above measurement in GaAs, but 29% in Cu₂O, whose band edge has d states.", "Born charges in e, as means over directions: Zn +2.25, Co +2.14 (principal values +1.59, +1.59 and +3.24), O −1.63.", "Static permittivity, with the ions free and the cell held: 12.9. Of the 2.96 that the ions add to the mean, 1.71 comes from the vibration at 564 cm⁻¹ (kinetic energy 68% O and 32% Co) and 0.92 from that at 195 cm⁻¹ (64% Zn, 26% Co and 10% O). The polar vibrations' mean frequency, weighted by what each adds and taken over inverse squares, is 309 cm⁻¹.", "Optical vibrations at Γ, without the longitudinal shift, in cm⁻¹: 175 (×3), 195* (×3), 235 (×3), 361 (×2), 379* (×3), 436 (×3), 462 (×2), 466, 504 (×3), 505 (×3), 514 (×2), 564* (×3), 599 (×3), 628* (×3), 668, 689. Those marked * are infrared-active. The lowest one's kinetic energy is 94% Zn, and the highest one's 100% O. With the field that a long polar wave brings, the polar vibrations reach 644 cm⁻¹ at most, so the highest frequency is still the 689 of one that isn't polar."], "on_the_method": {"caveats": ["In PBE+D3, whose gaps are usually too narrow, the least direct gap is only 0.79 eV, so the index and the figures that follow from it may be too large."]}}, "run_times": {"this_calculation": ["Our DFT code, PBE+D3 DFPT Γ-point phonons, permittivity and Born charges with their ground state (14 atoms, 7×7×7 k-mesh, 8×8×8 k-mesh for the field's response in a reduced basis): 2.1 min on 16 vCPUs (AMD EPYC)."]}}